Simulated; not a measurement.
{"formula": "La4NiSn", "space_group": "P2_1/m", "property": "plasma frequency and Fermi velocity", "method": {"name": "r²SCAN", "program": "The DFT code and BoltzTraP2 26.3.1", "known_error": "In our tests on 28 metals, its plasma frequencies missed the measured ones by 13% in the median and were mostly too high, most of all in the magnets Fe and FeSn, at 1.7 and 2.6 times the measured."}, "notes": ["BoltzTraP2 interpolated the bands from 1230 irreducible k-points. The sums over the Fermi surface are at 300 K, without spin–orbit coupling. The plasma frequency is Drude's, unscreened. All electrons are taken to have one mean free path λ, which isn't calculated. Correlations that make electrons heavier are left out.", "These are the figures of the magnetic order that is given, and can change much with that order.", "The remaining notes are on the crystal's structure and ground state.", "r²SCAN can give a metal moments that are too large, or that the real one lacks, and can choose the wrong order."], "values": {"plasma_frequency_eV": 1.75, "rms_fermi_velocity_1e5_m_per_s": 2.34, "resistivity_times_mean_free_path_1e-16_ohm_m2": 40.8, "lowest_plasma_frequency_eV": 1.33, "highest_plasma_frequency_eV": 2.24, "resistivity_times_mean_free_path_along_best_axis_1e-16_ohm_m2": 25.3, "resistivity_times_mean_free_path_along_worst_axis_1e-16_ohm_m2": 66.6}, "structure": {"cell": {"a": 6.076, "b": 7.133, "c": 8.74, "beta": 100.97}, "sites": [["La", "2e", 0.096, 0.25, 0.0462], ["La", "2e", 0.8096, 0.25, 0.6106], ["La", "4f", 0.3853, 0.5039, 0.7779], ["Ni", "2e", 0.6504, 0.25, 0.9486], ["Sn", "2e", 0.2457, 0.25, 0.4293]], "relaxed_in": "r²SCAN", "starting_structure": "a calculated one from the Alexandria database"}, "ground_state": {"method": "r²SCAN", "program": "dft", "energy_above_hull_meV_per_atom": 41, "magnetic_order": "antiferromagnetic"}, "notes_on_the_results": {"notes": ["The plasma frequency is 2.24 eV along b, 1.57 at 16° from a and 1.33 at 16° from the normal to the ab plane, with a root mean square of 1.75. On their own k-mesh, these sums have 0.66 states per eV and atom at the Fermi level.", "The resistivity times λ is 25.3 × 10⁻¹⁶ Ω m² along b, 52.7 at 21° from a and 66.6 at 7° from [101], with a harmonic mean of 40.8."]}, "run_times": {"this_property": ["r²SCAN single point with band energies, 8 runs (12 atoms, 240 k-points, spin-polarised): from 1.7 min (bands at 172 k-points) to 4.3 min (bands at 320 k-points) on 16 vCPUs (AMD EPYC), summing to 25 min.", "BoltzTraP2, band interpolation and Boltzmann transport, 4 runs (12 atoms, 16 bands): from 3 s (66 irreducible k-points) to 9 s (1,230 irreducible k-points) on 4 vCPUs (AMD EPYC), summing to 20 s.", "Together these used 6.6 vCPU-hours."]}}